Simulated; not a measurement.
{"formula": "Li3Tb2TmSe6", "space_group": "C2/m", "property": "refractive index and optical absorption", "method": {"name": "r²SCAN by independent particles, moved to HSE06's gap, without excitons, local fields, phonons or spin–orbit coupling", "program": "our DFT code", "known_error": "We have no test with 4f electrons held in the core, and in our tests on 54 other crystals with direct gaps over 1.2 eV, it missed the refractive index measured below the gap by 3% on average."}, "notes": ["The 4f electrons of Tb and Tm are held in the core, so every transition from or to them is missing, and the real crystal can absorb light below these onsets.", "The onsets share the error of HSE06's gap. In our tests on six semiconductors with 4f electrons in the core, HSE06's gap was narrower than the measured one, mostly an edge of absorption, by 0.35 eV on average and by up to 0.6.", "Coordinates of k are in the reciprocal axes of the conventional cell.", "The remaining notes are on the crystal's structure and ground state.", "Tb and Tm are calculated as trivalent, with their 4f electrons held in the core, so those moments and levels are left out. Their PAW files are pslibrary's, regenerated with an added f projector that was set by agreement with VASP.", "Tm's empty 4f level may really lie below the conduction band, and narrow the gap.", "The gap in r²SCAN is typically 20 to 30% too narrow, by our tests."], "caution": "Some of these results are doubtful; see the notes after them.", "values": {"refractive_index_at_long_wavelengths": 2.47, "electronic_permittivity": 6.09, "refractive_index_at_589_nm": 2.64, "refractive_index_at_589_nm_by_polarisation": {"perpendicular to the ab plane": 2.54, "along a": 2.69, "along b": 2.69}, "birefringence_at_long_wavelengths": 0.11, "birefringence_at_589_nm": 0.151, "abbe_number": null, "onset_of_direct_absorption_at_1_per_μm_eV": 3.51, "onset_above_band_gap_eV": 1.16, "onset_of_direct_absorption_at_10_per_μm_eV": 3.57, "direct_absorption_at_589_nm_per_μm": 0, "efficiency_of_an_ideal_solar_cell_0.5_μm_thick_by_direct_absorption_percent": 0.9}, "structure": {"cell": {"a": 7.015, "b": 12.152, "c": 6.894, "beta": 109.82}, "sites": [["Li", "2a", 0, 0, 0], ["Li", "4g", 0, 0.3345, 0], ["Tb", "4h", 0, 0.1668, 0.5], ["Tm", "2d", 0, 0.5, 0.5], ["Se", "4i", 0.2546, 0, 0.7504], ["Se", "8j", 0.2481, 0.3356, 0.7512]], "relaxed_in": "r²SCAN", "starting_structure": "a calculated one from the Alexandria database"}, "ground_state": {"method": "r²SCAN", "program": "our DFT code", "energy_above_hull_meV_per_atom": 1, "magnetic_order_without_4f_moments": "none"}, "notes_on_the_results": {"notes": ["Every transition is moved up by 0.43 eV, which makes the least direct gap 2.96 eV, as in HSE06. The band gap in HSE06 is 2.36 eV, and without phonons nothing is absorbed between the two.", "The transition across r²SCAN's least direct gap, at the zone-boundary point k = (0.5, 0.5, −0.5), is forbidden or nearly so: its Kane energy 2|p|²/m is under 0.01 eV. The first transition at that point whose mean Kane energy is 1 eV or more lies 0.60 eV higher.", "Direct absorption that is under 1 per μm, but can still matter in a thick piece, begins at the least direct gap of 2.96 eV.", "The polarisations' onsets lie close together: their spread, from where one reaches 1 per μm to where all do, is 0.02 eV.", "Up to 10 eV, the mean ε₂, smoothed by 0.1 eV, has peaks of 12 at 4.0 eV and 11 at 7.0 eV.", "The mean index rises by 0.1504 from 656 to 486 nm, for an Abbe number of 10.9, which doesn't count, since with phonons the crystal would absorb some of that light across its indirect gap.", "Sunlight (AM1.5G) offers 8.1 mA/cm² above the band gap of 2.36 eV, of which a film 500 nm thick on a mirror, with no reflection at its front, absorbs 0.5 by direct transitions. With only the radiative loss of a perfect absorber with that gap, a film's efficiency would be 0.9%. With so indirect a gap a real film also absorbs with a phonon's help, as silicon does, and could be far more efficient."]}, "run_times": {"this_property": ["Our DFT code, HSE06 single point with band energies (12 atoms, 36 k-points, bands at 3 k-points): 62 s on 16 vCPUs (AMD EPYC).", "Our DFT code, r²SCAN single point with independent-particle optics (12 atoms, 4×4×4 k-mesh, 136 bands, k·p interpolation between the k-points): 2.1 min on 4 vCPUs (Intel Xeon).", "Our DFT code, r²SCAN single point with independent-particle optics (12 atoms, 4×4×4 k-mesh, 1 k-point for the optics, 39 empty bands): 46 s on 4 vCPUs (Intel Xeon).", "Together these used 28 vCPU-minutes."]}}